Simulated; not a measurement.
{"material": "amorphous Si₉₀Al₁₀ oxynitride with 67% N", "family": "silicate glasses and oxynitrides", "design": {"base": "Si", "second": "Al", "second_percent": 10, "third": null, "third_percent": 0, "fourth": null, "fourth_percent": 0, "nitrogen": 67}, "nominal_atomic_percent": {"Al": 4.06, "N": 39.77, "O": 19.59, "Si": 36.58}, "method": "One cell of this glass, which learned potentials quenched from the melt and DFT then relaxed. One cell's values scatter about the glass's. Springs kept the hot anions from pairing. So fast a quench leaves more disorder than a real glass has, and the composition may really crystallise or unmix. VASP then calculated the cells in r²SCAN+rVV10 at one k-point, without spin. A cell counts as relaxed if no force is over 0.15 eV/Å. A learned potential proposes how the ions follow a strain or a field, and directions in which it slides are pinned. That can leave one cell's modulus a fifth too high. The moduli are Voigt's averages, an upper bound. Neighbours are counted within 1.32 times the cation's usual distance to its three nearest anions, and their means are over the cations. The mean bond length averages each kind of bond's median. The formation energy is from the elements' crystals and molecules, whose runs had their own cutoff and k-meshes, with no correction. The electrons' responses are plain r²SCAN's. The spectrum is of independent electrons on a finer mesh, with the empty bands raised by HSE06's shift. Tauc's line is fitted where α is 30,000 to 200,000 per cm, and no gap is given where it ends well below the cells' lowest transitions. The index is at 633 nm, from ε∞ in a finite field, with that spectrum's dispersion.", "check_against_measurements": {"summary": "Against measurements on dense films and bulk glasses of oxides and oxynitrides, this method's mean error, and its root-mean-square error in a change, were: density 1% low and 5% (45 cases); Young's modulus 18% low and 21% (29 cases); index 1% high and 3% (34 cases); dielectric constant κ 3% low and 37% (76 cases); Tauc gap 13% low and 23% (31 cases, and 1 with no value). Over amorphous materials of all sorts, they were 1% high and 2% for 50 bond lengths, and 1% high and 13% for 53 coordination numbers. No formation energy or thermal conductivity was compared.", "properties": {"density": {"bar": "met", "least_change_taken_as_resolved": "12%"}, "Young's modulus": {"bar": "missed, with an error in a change of 21% (23% among films), against a bar of 11% and 64% for predicting no change", "least_change_taken_as_resolved": "26%"}, "refractive index": {"bar": "missed, with an error in a change of 4.1% among films, against a bar of 3.5% and 19% for predicting no change", "least_change_taken_as_resolved": "7%"}, "dielectric constant κ": {"bar": "missed, with an error in a change of 37% (45% among films), against a bar of 15% and 90% for predicting no change", "least_change_taken_as_resolved": "45%"}, "Tauc gap": {"bar": "missed, with an error in a change of 23%, against a bar of 9% and 39% for predicting no change", "least_change_taken_as_resolved": "26%"}, "mean bond length": {"bar": "missed, with an error in a change of 2.7% among films, against a bar of 2% and 22% for predicting no change", "least_change_taken_as_resolved": "4%"}, "mean coordination number": {"bar": "missed, with an error in a change of 13% (15% among films), against a bar of 10% and 69% for predicting no change", "least_change_taken_as_resolved": "17%"}}}, "atoms_in_the_cell": {"Al": 4, "N": 40, "O": 20, "Si": 37}, "density_g_per_cm3": 2.856, "youngs_modulus_gpa": 179.384, "mean_coordination": 4.049, "mean_bond_length_angstrom": 1.722, "formation_energy_ev_per_atom": -1.587, "static_dielectric_constant": 7.364, "refractive_index": 1.872, "tauc_gap_ev": 4.682, "bulk_modulus_gpa": 119.73, "shear_modulus_gpa": 71.737, "electronic_dielectric_constant": 3.42, "hse06_gap_between_levels_at_gamma_ev": 4.501, "failures": [], "structure_from_the_learned_potential": {"cubic_cell_side_angstrom": 10.57, "positions_angstrom": {"Al": [[7.924, 4.218, 3.823], [7.978, 10.122, 1.95], [3.432, 8.7, 4.304], [2.8, 8.791, 0.539]], "N": [[4.207, 5.184, 1.481], [10.389, 7.057, 5.527], [0.181, 7.25, 10.321], [0.974, 0.683, 7.376], [1.727, 5.265, 9.392], [7.877, 5.676, 5.104], [9.279, 4.359, 8.541], [4.485, 2.653, 0.855], [0.214, 1.222, 9.89], [9.662, 3.732, 3.087], [8.396, 0.037, 3.716], [6.165, 6.822, 1.123], [10.328, 1.248, 1.808], [4.159, 7.599, 3.049], [0.299, 9.325, 3.781], [2.314, 7.538, 5.167], [2.479, 5.623, 6.823], [9.648, 9.13, 8.56], [6.232, 9.561, 2.275], [4.695, 9.863, 4.599], [9.338, 10.222, 6.018], [1.912, 2.75, 2.744], [1.539, 8.377, 7.639], [5.471, 1.063, 9.258], [8.745, 5.806, 1.231], [6.698, 4.718, 10.026], [2.672, 6.91, 0.907], [1.283, 9.535, 1.162], [6.533, 5.046, 7.575], [7.989, 0.741, 0.33], [4.188, 3.864, 8.724], [2.442, 2.785, 5.504], [6.657, 3.539, 5.053], [6.753, 4.225, 2.258], [2.745, 5.25, 3.899], [4.361, 3.103, 3.43], [1.266, 3.368, 8.039], [0.195, 1.505, 4.544], [9.138, 8.688, 1.484], [3.904, 10.125, 7.271]], "O": [[6.639, 10.263, 6.223], [4.931, 5.766, 5.572], [6.952, 9.455, 8.953], [4.62, 6.392, 9.355], [8.154, 7.27, 9.736], [0.699, 7.247, 2.706], [2.106, 10.357, 5.441], [7.893, 8.275, 4.816], [3.088, 9.718, 9.659], [0.693, 4.962, 1.217], [3.063, 1.585, 8.971], [4.53, 8.385, 0.592], [9.265, 3.316, 0.447], [6.149, 1.324, 3.557], [0.138, 6.42, 7.865], [8.039, 7.484, 7.193], [4.946, 1.663, 5.875], [3.855, 0.486, 2.465], [2.373, 1.31, 0.701], [8.412, 0.915, 8.267]], "Si": [[7.083, 5.395, 1.07], [1.518, 1.438, 5.606], [9.674, 0.034, 7.613], [9.752, 4.458, 1.541], [3.318, 5.95, 5.358], [1.358, 6.065, 0.231], [0.703, 7.743, 4.28], [8.6, 7.076, 5.663], [4.505, 6.586, 0.404], [0.27, 7.924, 8.736], [3.288, 6.177, 2.511], [2.64, 4.475, 8.165], [2.757, 3.494, 4.031], [5.415, 5.05, 8.881], [5.262, 0.031, 3.172], [9.932, 0.039, 4.429], [9.148, 7.311, 0.495], [6.46, 5.036, 5.827], [3.25, 1.931, 1.918], [1.26, 6.941, 6.621], [5.528, 2.445, 4.565], [1.3, 1.811, 8.696], [0.273, 4.74, 8.546], [4.423, 2.448, 9.731], [9.404, 1.709, 0.389], [5.489, 8.115, 1.974], [0.969, 0.571, 0.78], [8.093, 8.369, 8.545], [5.112, 3.826, 2.009], [7.78, 4.816, 8.711], [4.06, 0.115, 8.856], [5.043, 0.053, 6.036], [2.177, 9.851, 7.017], [7.208, 0.47, 9.391], [7.844, 9.861, 5.181], [0.214, 2.395, 3.061], [0.139, 8.767, 2.15]]}}, "structure_relaxed_by_dft": {"cubic_cell_side_angstrom": 10.563, "positions_angstrom": {"Al": [[7.915, 4.218, 3.819], [7.976, 10.121, 1.956], [3.4, 8.735, 4.302], [2.799, 8.78, 0.533]], "N": [[4.207, 5.183, 1.483], [10.379, 7.058, 5.524], [0.165, 7.228, 10.319], [0.989, 0.674, 7.37], [1.721, 5.26, 9.378], [7.87, 5.675, 5.096], [9.266, 4.335, 8.522], [4.481, 2.652, 0.853], [0.211, 1.222, 9.879], [9.645, 3.719, 3.088], [8.398, 0.045, 3.722], [6.16, 6.813, 1.141], [10.32, 1.237, 1.811], [4.127, 7.615, 3.048], [0.311, 9.321, 3.775], [2.306, 7.53, 5.166], [2.48, 5.622, 6.813], [9.642, 9.128, 8.566], [6.232, 9.554, 2.271], [4.71, 9.848, 4.601], [9.341, 10.223, 6.021], [1.903, 2.741, 2.751], [1.53, 8.371, 7.636], [5.47, 1.065, 9.25], [8.74, 5.801, 1.234], [6.692, 4.719, 10.016], [2.672, 6.902, 0.888], [1.282, 9.523, 1.148], [6.523, 5.051, 7.558], [7.982, 0.737, 0.34], [4.186, 3.86, 8.713], [2.468, 2.785, 5.512], [6.634, 3.553, 5.037], [6.749, 4.217, 2.256], [2.75, 5.249, 3.89], [4.345, 3.079, 3.413], [1.262, 3.363, 8.026], [0.213, 1.502, 4.546], [9.127, 8.682, 1.495], [3.913, 10.11, 7.267]], "O": [[6.646, 10.253, 6.234], [4.922, 5.78, 5.56], [6.945, 9.449, 8.95], [4.617, 6.394, 9.34], [8.143, 7.265, 9.735], [0.702, 7.238, 2.699], [2.126, 10.339, 5.434], [7.881, 8.276, 4.813], [3.08, 9.711, 9.647], [0.698, 4.953, 1.219], [3.058, 1.58, 8.964], [4.531, 8.38, 0.587], [9.265, 3.312, 0.449], [6.146, 1.322, 3.555], [0.133, 6.412, 7.862], [8.035, 7.481, 7.189], [4.952, 1.66, 5.88], [3.849, 0.47, 2.463], [2.364, 1.325, 0.708], [8.405, 0.921, 8.267]], "Si": [[7.08, 5.392, 1.075], [1.538, 1.435, 5.596], [9.672, 0.034, 7.619], [9.747, 4.454, 1.546], [3.306, 5.958, 5.348], [1.355, 6.053, 0.224], [0.704, 7.736, 4.274], [8.593, 7.077, 5.656], [4.5, 6.59, 0.402], [0.268, 7.917, 8.743], [3.277, 6.178, 2.503], [2.638, 4.47, 8.152], [2.751, 3.494, 4.027], [5.408, 5.052, 8.867], [5.261, 0.025, 3.173], [9.936, 0.041, 4.43], [9.135, 7.308, 0.503], [6.446, 5.048, 5.812], [3.255, 1.931, 1.929], [1.258, 6.937, 6.619], [5.519, 2.442, 4.562], [1.3, 1.812, 8.686], [0.262, 4.737, 8.529], [4.419, 2.449, 9.722], [9.398, 1.703, 0.393], [5.48, 8.114, 1.977], [0.971, 0.569, 0.776], [8.088, 8.363, 8.543], [5.11, 3.82, 2.005], [7.767, 4.796, 8.693], [4.065, 0.108, 8.85], [5.052, 0.048, 6.035], [2.184, 9.839, 7.025], [7.204, 0.47, 9.391], [7.848, 9.863, 5.184], [0.21, 2.388, 3.062], [0.141, 8.769, 2.145]]}}, "run_times": ["melt and quench on the learned potential PET-MAD-S 1.6 (with VASP's single points, to correct its pressure), 6 runs (98 to 101 atoms): 3,568 to 6,282 s each on 4 vCPUs (AMD EPYC, Intel Xeon).", "r²SCAN+rVV10 relaxation in VASP, 6 runs (98 to 101 atoms): 258 to 2,233 s each on 16 vCPUs (AMD EPYC).", "r²SCAN response to a field in VASP, 4 runs (101 atoms): 856 to 1,073 s each on 16 vCPUs (AMD EPYC).", "r²SCAN+rVV10 force constants in VASP, 4 runs (101 atoms): 381 to 895 s each on 16 vCPUs (AMD EPYC).", "r²SCAN+rVV10 elastic constants in VASP, 6 runs (98 to 101 atoms): 497 to 1,211 s each on 16 vCPUs (AMD EPYC, Intel Xeon).", "HSE06 levels in VASP, 4 runs (101 atoms): 73 to 126 s each on 16 vCPUs (AMD EPYC, Intel Xeon).", "r²SCAN optical spectrum in VASP, 4 runs (101 atoms): 332 to 552 s each on 16 vCPUs (AMD EPYC, Intel Xeon)."]}